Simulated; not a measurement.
{"formula": "Mg2HfPd8", "space_group": "C2/m", "property": "electric field gradients and quadrupole couplings", "method": {"name": "r²SCAN", "program": "our DFT code", "known_error": "In our tests on 74 crystals, 83 quadrupole couplings of various elements lay typically 10% from the measured ones, and within 25% four times in five, though small ones can be far off."}, "notes": ["The gradients are for atoms at rest. Vzz is the tensor's principal value of largest size. A coupling is the size of eQVzz/h, for the isotope's tabulated quadrupole moment Q (Stone, IAEA, INDC(NDS)-0833, 2021). A site's number counts its element's sites in the structure's order.", "Spin–orbit coupling is left out, which can move the gradients at and beside Hf. In our tests it moved some heavy elements' by next to nothing, and Bi's in Bi₂Se₃ by over half."], "caution": "Some of these results are doubtful; see the notes after them.", "structure": {"cell": {"a": 14.185, "b": 4.028, "c": 6.264, "beta": 106.47}, "sites": [["Mg", "4i", 0.2776, 0, 0.3473], ["Hf", "2a", 0, 0, 0], ["Pd", "4i", 0.0941, 0, 0.456], ["Pd", "4i", 0.1799, 0, 0.915], ["Pd", "4i", 0.3613, 0, 0.8162], ["Pd", "4i", 0.4583, 0, 0.274]], "relaxed_in": "r²SCAN", "starting_structure": "a calculated one from the Alexandria database"}, "values": {"sites": {"Mg": {"Vzz_1e21_V_per_m2": -0.4, "asymmetry": 0.58, "Vzz_axis": "at 31° to its shortest bond (to Pd)", "isotope": "25Mg", "quadrupole_coupling_size_MHz": 1.93, "highest_NQR_line_MHz": 0.547}, "Hf": {"Vzz_1e21_V_per_m2": 2.72, "asymmetry": 0.8, "isotope": "177Hf", "quadrupole_coupling_size_MHz": 222, "highest_NQR_line_MHz": 44.3}, "Pd1": {"Vzz_1e21_V_per_m2": 3.68, "asymmetry": 0.62, "isotope": "105Pd", "quadrupole_coupling_size_MHz": 58.8, "highest_NQR_line_MHz": 16.6}, "Pd2": {"Vzz_1e21_V_per_m2": 5.63, "asymmetry": 0.41, "isotope": "105Pd", "quadrupole_coupling_size_MHz": 89.8, "highest_NQR_line_MHz": 26.1}, "Pd3": {"Vzz_1e21_V_per_m2": -7.81, "asymmetry": 0.52, "isotope": "105Pd", "quadrupole_coupling_size_MHz": 125, "highest_NQR_line_MHz": 35.7}, "Pd4": {"Vzz_1e21_V_per_m2": -5.92, "asymmetry": 0.55, "isotope": "105Pd", "quadrupole_coupling_size_MHz": 94.5, "highest_NQR_line_MHz": 26.9}}}, "ground_state": {"method": "r²SCAN", "program": "our DFT code", "energy_above_hull_meV_per_atom": 55, "magnetic_order": "none"}, "notes_on_the_results": {"notes": ["The gradient at Pd1, Pd2, Pd3 and Pd4 is what is left of large parts that cancel. In our repeats of gradients over 0.3 × 10²¹ V/m² that passed our other checks, our DFT code's and VASP's sizes differed by over a quarter at 3 of 36 sites of Pd and 12 of 55 of Pt.", "At Hf, Pd1, Pd2, Pd3 and Pd4, a coarser mesh of k-points may change the gradient by up to a quarter, or by 0.04 × 10²¹ V/m² where it is small."]}, "run_times": {"this_property": ["Our DFT code, r²SCAN single point with electric field gradients, 2 runs (11 atoms): 17 s (576 k-points) and 23 s (1,250 k-points) on 16 vCPUs (AMD EPYC)."]}}